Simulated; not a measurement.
{"formula": "Li2BaMg2Si2", "space_group": "R-3m", "property": "core-level shift in X-ray photoemission", "of": {"line": "Si 2p", "reference": "silicon, in space group 227"}, "method": {"name": "r²SCAN without spin–orbit coupling, with a core electron lifted to the Fermi level on one atom in a supercell of 28 atoms, and the valence electrons relaxed (ΔSCF). Our own script subtracts the reference crystal's result", "program": "VASP 6.6.1, with our DFT code and pydefect 0.10.1 for a charged supercell's images", "known_error": "In our tests on 43 lines of metals it missed the measured shifts by 0.3 eV on average, and Pd's and Pt's in intermetallics were about 0.6 too high."}, "notes": ["The reference is counted from its valence band's top, so the shift is higher than it would be from its Fermi level, by up to its gap. The reference's hole is corrected for its periodic images, and that is subtracted with it.", "A positive shift is a higher binding energy than the reference's. The initial-state part is from the level's depth in the ground state, and the screening part is positive where the hole is screened less well than in the reference. Satellites, vibrations and surfaces are left out.", "The level's depth is from the crystal's own cell, and the screening part from two runs of the supercell with the same settings, with the hole and without. There the hole's atom is a species of its own, and the others may have softer PAW files.", "The reference was calculated at its measured structure."], "caution": "Some of these results are doubtful; see the notes after them.", "values": {"binding_energy_from_the_fermi_level_eV": 97.9, "binding_energy_shift_eV": -0.89, "initial_state_part_eV": -0.66, "screening_part_eV": -0.23, "counted_from": "the Fermi level", "reference_counted_from": "the valence band's top"}, "structure": {"cell": {"a": 4.567, "c": 26.178}, "sites": [["Li", "6c", 0, 0, 0.4303], ["Ba", "3a", 0, 0, 0], ["Mg", "6c", 0, 0, 0.1357], ["Si", "6c", 0, 0, 0.2413]], "relaxed_in": "r²SCAN", "starting_structure": "a measured one from the Crystallography Open Database"}, "ground_state": {"method": "r²SCAN", "program": "our DFT code", "energy_above_hull_meV_per_atom": 0, "magnetic_order": "none"}, "notes_on_the_results": {"notes": ["The supercell has few carriers with which to screen the hole, and its Fermi level rises by 0.3 eV, so the energy may be too high by up to that much.", "The remaining notes are on the crystal's structure and ground state.", "The ground state's bands, in r²SCAN, touch or overlap only slightly, and that functional can close a real gap."]}, "run_times": {"this_property": ["Our DFT code, r²SCAN DFPT permittivity and Born charges with their ground state (2 atoms, 9×9×9 k-mesh, further k-points of its own for the field's response): 3 s on 4 vCPUs (AMD EPYC).", "pydefect, image-charge correction: 2 s on 4 vCPUs (AMD EPYC).", "Its runs, timed or not, include those on its reference."]}}